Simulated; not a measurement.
{"formula": "GaTaO4", "space_group": "Pna2_1", "property": "electric field gradients and quadrupole couplings", "method": {"name": "r²SCAN", "program": "dft", "known_error": "In our tests on 74 crystals, 83 quadrupole couplings of various elements lay typically 10% from the measured ones, and within 25% four times in five, though small ones can be far off."}, "notes": ["The gradients are for atoms at rest. Vzz is the tensor's principal value of largest size. A coupling is the size of eQVzz/h, for the isotope's tabulated quadrupole moment Q (Stone, IAEA, INDC(NDS)-0833, 2021). A site's number counts its element's sites in the structure's order.", "Spin–orbit coupling is left out, which can move the gradients at and beside Ta. In our tests it moved some heavy elements' by next to nothing, and Bi's in Bi₂Se₃ by over half.", "The remaining notes are on the crystal's structure and ground state.", "In a wide-gap oxide of Ti, V, Nb, Ta, Mo or W, the gap in r²SCAN is typically 0 to 15% below the measured edge of absorption, by our tests."], "caution": "The crystal's structure or ground state is in some doubt; see the notes after the results.", "values": {"sites": {"Ga": {"Vzz_1e21_V_per_m2": 4.29, "asymmetry": 0.13, "Vzz_axis": "at 71° to its shortest bond (to O)", "isotope": "69Ga", "quadrupole_coupling_size_MHz": 17.8, "highest_NQR_line_MHz": 8.9}, "Ta": {"Vzz_1e21_V_per_m2": 20.9, "asymmetry": 0.58, "isotope": "181Ta", "quadrupole_coupling_size_MHz": 1600, "highest_NQR_line_MHz": 331}, "O1": {"Vzz_1e21_V_per_m2": -4.31, "asymmetry": 0.36, "isotope": "17O", "quadrupole_coupling_size_MHz": 2.67, "highest_NQR_line_MHz": 0.78}, "O2": {"Vzz_1e21_V_per_m2": -3.39, "asymmetry": 0.42, "isotope": "17O", "quadrupole_coupling_size_MHz": 2.1, "highest_NQR_line_MHz": 0.61}, "O3": {"Vzz_1e21_V_per_m2": -6.77, "asymmetry": 0.73, "isotope": "17O", "quadrupole_coupling_size_MHz": 4.19, "highest_NQR_line_MHz": 1.16}, "O4": {"Vzz_1e21_V_per_m2": 5.09, "asymmetry": 0.73, "isotope": "17O", "quadrupole_coupling_size_MHz": 3.15, "highest_NQR_line_MHz": 0.872}}}, "structure": {"cell": {"a": 5.57, "b": 9.259, "c": 4.956}, "sites": [["Ga", "4a", 0.0677, 0.1208, 0], ["Ta", "4a", 0.0834, 0.6273, 0.0176], ["O", "4a", 0.1222, 0.2372, 0.3297], ["O", "4a", 0.1371, 0.5089, 0.675], ["O", "4a", 0.1389, 0.0131, 0.6716], ["O", "4a", 0.1463, 0.7412, 0.3314]], "relaxed_in": "r²SCAN", "starting_structure": "a calculated one from the Materials Project"}, "ground_state": {"method": "r²SCAN", "program": "dft", "energy_above_hull_meV_per_atom": 32, "magnetic_order": "none"}, "notes_on_the_results": {"notes": ["Among the atoms of Ga, Vzz lies along 4 different directions.", "By Löwdin's projections, Ga's p orbital along the axis of Vzz holds 0.42 electrons, and the two across it 0.43 each on average. These counts move charge from anions to cations, so they compare only between sites with like neighbours, and to about 0.03 electron. In our tests an imbalance of under 0.2 electron followed the gradient poorly.", "The remaining notes are on the crystal's structure and ground state.", "The crystal lies 32 meV per atom above another structure of this formula, one built by analogy with a form of InTaO₄, in space group P2/c."]}, "run_times": {"this_property": ["r²SCAN single point with electric field gradients (24 atoms, 150 k-points): 36 s on 4 vCPUs (AMD EPYC).", "r²SCAN single point (24 atoms, 150 k-points): 50 s on 4 vCPUs (AMD EPYC).", "Together these used 5.7 vCPU-minutes."]}}